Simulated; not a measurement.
{"series": "A free film of a compound in the phase monoclinic (P2₁/c) with (-111) faces, 6 layers of cations thick, at its crystal's own lattice, bare, doped with 1 × (1 Ba for the host's cation and 1 O vacancy) in the cell", "what_changes": "the compound", "about": "These values are gathered from the members' own records, and the series may have further members that aren't given here. A pair of members is compared in the methods that have both. The methods disagree on it if two put it in opposite orders, each by more than any stated margin, and it's otherwise too close to tell if one is within that margin. Signs are counted likewise. A percentage is null where the mean size is within the margin. Agreement between methods doesn't show that they're right.", "quantities": [{"quantity": "the segregation energy from the middle to the top layer, in eV for each atom of the first-named dopant", "methods_and_checks": ["Single points, in VASP unless another code is named, on r²SCAN+rVV10 structures that the learned potential PET-MAD searched, at 0 K with static nuclei. One-shot HSE06 is HSE06's energy and levels on r²SCAN+rVV10's orbitals, without self-consistency. Each member is in the lowest form that was found to keep its phase and its dopants' depth, and their sites in those needn't be alike. r²SCAN+rVV10's segregation energies, against 4 estimated from annealed surfaces (Y in ZrO2 and Al2O3, Ca in MgO and Mg in Al2O3): 143% off on average (our mark is 50%), and 3 are too large in size; 4 of 4 have the right sign. This missed our marks. Their trends across dopants, and the solution energies, are unchecked. A search with twice the effort, from another seed, found a lower form, by over 0.05 eV a cell, in 3 of 35 of the dopants' depths that keep their phase. The largest gain was 1.05 eV a cell, or 70% of their mean solution energy."], "members": [{"member": "HfO2", "r²SCAN+rVV10": -3.325, "r²SCAN": -3.312, "PBEsol": -3.071, "LDA": -3.135, "one-shot HSE06": -3.306}, {"member": "ZrO2", "r²SCAN+rVV10": -2.892, "r²SCAN": -2.892, "PBEsol": -2.743, "LDA": -2.81, "one-shot HSE06": -2.975}, {"member": "Hf0.5Zr0.5O2", "r²SCAN+rVV10": -3.058, "r²SCAN": -3.063, "PBEsol": -2.864, "LDA": -2.917, "one-shot HSE06": -3.121}], "agreement": {"margin": 0.03, "all methods": {"on_each_member's_sign": {"agree": 3, "disagree": 0}, "on_each_pair's_order": {"agree": 3, "disagree": 0}}, "r²SCAN against r²SCAN+rVV10": {"on_each_member's_sign": {"agree": 3, "disagree": 0}, "on_each_pair's_order": {"agree": 3, "disagree": 0}, "mean_difference": 0.00267, "mean_absolute_difference_as_percent_of_the_mean_size": 0.2, "mean_absolute_difference_in_changes_between_members_as_percent_of_their_mean_size": 4.2}, "PBEsol against r²SCAN+rVV10": {"on_each_member's_sign": {"agree": 3, "disagree": 0}, "on_each_pair's_order": {"agree": 3, "disagree": 0}, "mean_difference": 0.199, "mean_absolute_difference_as_percent_of_the_mean_size": 6.4, "mean_absolute_difference_in_changes_between_members_as_percent_of_their_mean_size": 24.2}, "LDA against r²SCAN+rVV10": {"on_each_member's_sign": {"agree": 3, "disagree": 0}, "on_each_pair's_order": {"agree": 3, "disagree": 0}, "mean_difference": 0.138, "mean_absolute_difference_as_percent_of_the_mean_size": 4.5, "mean_absolute_difference_in_changes_between_members_as_percent_of_their_mean_size": 24.9}, "one-shot HSE06 against r²SCAN+rVV10": {"on_each_member's_sign": {"agree": 3, "disagree": 0}, "on_each_pair's_order": {"agree": 3, "disagree": 0}, "mean_difference": -0.0423, "mean_absolute_difference_as_percent_of_the_mean_size": 1.8, "mean_absolute_difference_in_changes_between_members_as_percent_of_their_mean_size": 23.6}}}, {"quantity": "the segregation energy from the middle to the second layer, in eV for each atom of the first-named dopant", "methods_and_checks": ["Single points, in VASP unless another code is named, on r²SCAN+rVV10 structures that the learned potential PET-MAD searched, at 0 K with static nuclei. One-shot HSE06 is HSE06's energy and levels on r²SCAN+rVV10's orbitals, without self-consistency. Each member is in the lowest form that was found to keep its phase and its dopants' depth, and their sites in those needn't be alike. r²SCAN+rVV10's segregation energies, against 4 estimated from annealed surfaces (Y in ZrO2 and Al2O3, Ca in MgO and Mg in Al2O3): 143% off on average (our mark is 50%), and 3 are too large in size; 4 of 4 have the right sign. This missed our marks. Their trends across dopants, and the solution energies, are unchecked. A search with twice the effort, from another seed, found a lower form, by over 0.05 eV a cell, in 3 of 35 of the dopants' depths that keep their phase. The largest gain was 1.05 eV a cell, or 70% of their mean solution energy."], "members": [{"member": "HfO2", "r²SCAN+rVV10": -0.432, "r²SCAN": -0.324, "PBEsol": -0.345, "LDA": -0.46, "one-shot HSE06": -0.272}, {"member": "ZrO2", "r²SCAN+rVV10": -0.346, "r²SCAN": -0.306, "PBEsol": -0.308, "LDA": -0.327, "one-shot HSE06": -0.27}, {"member": "Hf0.5Zr0.5O2", "r²SCAN+rVV10": -0.345, "r²SCAN": -0.258, "PBEsol": -0.302, "LDA": -0.387, "one-shot HSE06": -0.229}], "agreement": {"margin": 0.03, "all methods": {"on_each_member's_sign": {"agree": 3, "disagree": 0}, "on_each_pair's_order": {"agree": 1, "disagree": 1, "too_close_to_tell": 1}}, "r²SCAN against r²SCAN+rVV10": {"on_each_member's_sign": {"agree": 3, "disagree": 0}, "on_each_pair's_order": {"agree": 1, "disagree": 0, "too_close_to_tell": 2}, "mean_difference": 0.0783, "mean_absolute_difference_as_percent_of_the_mean_size": 20.9, "mean_absolute_difference_in_changes_between_members_as_percent_of_their_mean_size": 78.2}, "PBEsol against r²SCAN+rVV10": {"on_each_member's_sign": {"agree": 3, "disagree": 0}, "on_each_pair's_order": {"agree": 2, "disagree": 0, "too_close_to_tell": 1}, "mean_difference": 0.056, "mean_absolute_difference_as_percent_of_the_mean_size": 15.0, "mean_absolute_difference_in_changes_between_members_as_percent_of_their_mean_size": 56.3}, "LDA against r²SCAN+rVV10": {"on_each_member's_sign": {"agree": 3, "disagree": 0}, "on_each_pair's_order": {"agree": 2, "disagree": 0, "too_close_to_tell": 1}, "mean_difference": -0.017, "mean_absolute_difference_as_percent_of_the_mean_size": 7.9, "mean_absolute_difference_in_changes_between_members_as_percent_of_their_mean_size": 70.1}, "one-shot HSE06 against r²SCAN+rVV10": {"on_each_member's_sign": {"agree": 3, "disagree": 0}, "on_each_pair's_order": {"agree": 1, "disagree": 0, "too_close_to_tell": 2}, "mean_difference": 0.117, "mean_absolute_difference_as_percent_of_the_mean_size": 31.3, "mean_absolute_difference_in_changes_between_members_as_percent_of_their_mean_size": 96.6}}}, {"quantity": "the segregation energy from the second to the top layer, in eV for each atom of the first-named dopant", "methods_and_checks": ["Single points, in VASP unless another code is named, on r²SCAN+rVV10 structures that the learned potential PET-MAD searched, at 0 K with static nuclei. One-shot HSE06 is HSE06's energy and levels on r²SCAN+rVV10's orbitals, without self-consistency. Each member is in the lowest form that was found to keep its phase and its dopants' depth, and their sites in those needn't be alike. r²SCAN+rVV10's segregation energies, against 4 estimated from annealed surfaces (Y in ZrO2 and Al2O3, Ca in MgO and Mg in Al2O3): 143% off on average (our mark is 50%), and 3 are too large in size; 4 of 4 have the right sign. This missed our marks. Their trends across dopants, and the solution energies, are unchecked. A search with twice the effort, from another seed, found a lower form, by over 0.05 eV a cell, in 3 of 35 of the dopants' depths that keep their phase. The largest gain was 1.05 eV a cell, or 70% of their mean solution energy."], "members": [{"member": "HfO2", "r²SCAN+rVV10": -2.893, "r²SCAN": -2.988, "PBEsol": -2.726, "LDA": -2.675, "one-shot HSE06": -3.034}, {"member": "ZrO2", "r²SCAN+rVV10": -2.546, "r²SCAN": -2.586, "PBEsol": -2.435, "LDA": -2.483, "one-shot HSE06": -2.704}, {"member": "Hf0.5Zr0.5O2", "r²SCAN+rVV10": -2.713, "r²SCAN": -2.804, "PBEsol": -2.562, "LDA": -2.529, "one-shot HSE06": -2.891}], "agreement": {"margin": 0.03, "all methods": {"on_each_member's_sign": {"agree": 3, "disagree": 0}, "on_each_pair's_order": {"agree": 3, "disagree": 0}}, "r²SCAN against r²SCAN+rVV10": {"on_each_member's_sign": {"agree": 3, "disagree": 0}, "on_each_pair's_order": {"agree": 3, "disagree": 0}, "mean_difference": -0.0753, "mean_absolute_difference_as_percent_of_the_mean_size": 2.8, "mean_absolute_difference_in_changes_between_members_as_percent_of_their_mean_size": 15.9}, "PBEsol against r²SCAN+rVV10": {"on_each_member's_sign": {"agree": 3, "disagree": 0}, "on_each_pair's_order": {"agree": 3, "disagree": 0}, "mean_difference": 0.143, "mean_absolute_difference_as_percent_of_the_mean_size": 5.3, "mean_absolute_difference_in_changes_between_members_as_percent_of_their_mean_size": 16.1}, "LDA against r²SCAN+rVV10": {"on_each_member's_sign": {"agree": 3, "disagree": 0}, "on_each_pair's_order": {"agree": 3, "disagree": 0}, "mean_difference": 0.155, "mean_absolute_difference_as_percent_of_the_mean_size": 5.7, "mean_absolute_difference_in_changes_between_members_as_percent_of_their_mean_size": 44.7}, "one-shot HSE06 against r²SCAN+rVV10": {"on_each_member's_sign": {"agree": 3, "disagree": 0}, "on_each_pair's_order": {"agree": 3, "disagree": 0}, "mean_difference": -0.159, "mean_absolute_difference_as_percent_of_the_mean_size": 5.9, "mean_absolute_difference_in_changes_between_members_as_percent_of_their_mean_size": 10.7}}}, {"quantity": "the solution energy in the middle, against the dopants' and the host's own compounds, in eV for each atom of the first-named dopant", "methods_and_checks": ["Single points, in VASP unless another code is named, on r²SCAN+rVV10 structures that the learned potential PET-MAD searched, at 0 K with static nuclei. One-shot HSE06 is HSE06's energy and levels on r²SCAN+rVV10's orbitals, without self-consistency. Each member is in the lowest form that was found to keep its phase and its dopants' depth, and their sites in those needn't be alike. r²SCAN+rVV10's segregation energies, against 4 estimated from annealed surfaces (Y in ZrO2 and Al2O3, Ca in MgO and Mg in Al2O3): 143% off on average (our mark is 50%), and 3 are too large in size; 4 of 4 have the right sign. This missed our marks. Their trends across dopants, and the solution energies, are unchecked. A search with twice the effort, from another seed, found a lower form, by over 0.05 eV a cell, in 3 of 35 of the dopants' depths that keep their phase. The largest gain was 1.05 eV a cell, or 70% of their mean solution energy."], "members": [{"member": "HfO2", "r²SCAN+rVV10": 2.178, "r²SCAN": 2.186, "PBEsol": 1.946, "LDA": 1.891, "one-shot HSE06": 2.146}, {"member": "ZrO2", "r²SCAN+rVV10": 1.789, "r²SCAN": 1.803, "PBEsol": 1.607, "LDA": 1.572, "one-shot HSE06": 1.814}, {"member": "Hf0.5Zr0.5O2", "r²SCAN+rVV10": 1.937, "r²SCAN": 1.964, "PBEsol": 1.746, "LDA": 1.693, "one-shot HSE06": 1.979}], "agreement": {"margin": 0.03, "all methods": {"on_each_member's_sign": {"agree": 3, "disagree": 0}, "on_each_pair's_order": {"agree": 3, "disagree": 0}}, "r²SCAN against r²SCAN+rVV10": {"on_each_member's_sign": {"agree": 3, "disagree": 0}, "on_each_pair's_order": {"agree": 3, "disagree": 0}, "mean_difference": 0.0163, "mean_absolute_difference_as_percent_of_the_mean_size": 0.8, "mean_absolute_difference_in_changes_between_members_as_percent_of_their_mean_size": 4.9}, "PBEsol against r²SCAN+rVV10": {"on_each_member's_sign": {"agree": 3, "disagree": 0}, "on_each_pair's_order": {"agree": 3, "disagree": 0}, "mean_difference": -0.202, "mean_absolute_difference_as_percent_of_the_mean_size": 10.2, "mean_absolute_difference_in_changes_between_members_as_percent_of_their_mean_size": 12.9}, "LDA against r²SCAN+rVV10": {"on_each_member's_sign": {"agree": 3, "disagree": 0}, "on_each_pair's_order": {"agree": 3, "disagree": 0}, "mean_difference": -0.249, "mean_absolute_difference_as_percent_of_the_mean_size": 12.7, "mean_absolute_difference_in_changes_between_members_as_percent_of_their_mean_size": 18.0}, "one-shot HSE06 against r²SCAN+rVV10": {"on_each_member's_sign": {"agree": 3, "disagree": 0}, "on_each_pair's_order": {"agree": 3, "disagree": 0}, "mean_difference": 0.0117, "mean_absolute_difference_as_percent_of_the_mean_size": 1.7, "mean_absolute_difference_in_changes_between_members_as_percent_of_their_mean_size": 19.0}}}, {"quantity": "the solution energy in the top layer, against the dopants' and the host's own compounds, in eV for each atom of the first-named dopant", "methods_and_checks": ["Single points, in VASP unless another code is named, on r²SCAN+rVV10 structures that the learned potential PET-MAD searched, at 0 K with static nuclei. One-shot HSE06 is HSE06's energy and levels on r²SCAN+rVV10's orbitals, without self-consistency. Each member is in the lowest form that was found to keep its phase and its dopants' depth, and their sites in those needn't be alike. r²SCAN+rVV10's segregation energies, against 4 estimated from annealed surfaces (Y in ZrO2 and Al2O3, Ca in MgO and Mg in Al2O3): 143% off on average (our mark is 50%), and 3 are too large in size; 4 of 4 have the right sign. This missed our marks. Their trends across dopants, and the solution energies, are unchecked. A search with twice the effort, from another seed, found a lower form, by over 0.05 eV a cell, in 3 of 35 of the dopants' depths that keep their phase. The largest gain was 1.05 eV a cell, or 70% of their mean solution energy."], "members": [{"member": "HfO2", "r²SCAN+rVV10": -1.147, "r²SCAN": -1.126, "PBEsol": -1.125, "LDA": -1.244, "one-shot HSE06": -1.16}, {"member": "ZrO2", "r²SCAN+rVV10": -1.103, "r²SCAN": -1.089, "PBEsol": -1.136, "LDA": -1.238, "one-shot HSE06": -1.161}, {"member": "Hf0.5Zr0.5O2", "r²SCAN+rVV10": -1.121, "r²SCAN": -1.099, "PBEsol": -1.118, "LDA": -1.224, "one-shot HSE06": -1.141}], "agreement": {"margin": 0.03, "all methods": {"on_each_member's_sign": {"agree": 3, "disagree": 0}, "on_each_pair's_order": {"agree": 0, "disagree": 0, "too_close_to_tell": 3}}, "r²SCAN against r²SCAN+rVV10": {"on_each_member's_sign": {"agree": 3, "disagree": 0}, "on_each_pair's_order": {"agree": 1, "disagree": 0, "too_close_to_tell": 2}, "mean_difference": 0.019, "mean_absolute_difference_as_percent_of_the_mean_size": 1.7, "mean_absolute_difference_in_changes_between_members_as_percent_of_their_mean_size": null}, "PBEsol against r²SCAN+rVV10": {"on_each_member's_sign": {"agree": 3, "disagree": 0}, "on_each_pair's_order": {"agree": 0, "disagree": 0, "too_close_to_tell": 3}, "mean_difference": -0.00267, "mean_absolute_difference_as_percent_of_the_mean_size": 1.7, "mean_absolute_difference_in_changes_between_members_as_percent_of_their_mean_size": null}, "LDA against r²SCAN+rVV10": {"on_each_member's_sign": {"agree": 3, "disagree": 0}, "on_each_pair's_order": {"agree": 0, "disagree": 0, "too_close_to_tell": 3}, "mean_difference": -0.112, "mean_absolute_difference_as_percent_of_the_mean_size": 9.9, "mean_absolute_difference_in_changes_between_members_as_percent_of_their_mean_size": null}, "one-shot HSE06 against r²SCAN+rVV10": {"on_each_member's_sign": {"agree": 3, "disagree": 0}, "on_each_pair's_order": {"agree": 0, "disagree": 0, "too_close_to_tell": 3}, "mean_difference": -0.0303, "mean_absolute_difference_as_percent_of_the_mean_size": 2.7, "mean_absolute_difference_in_changes_between_members_as_percent_of_their_mean_size": null}}}, {"quantity": "the change in the top's vacuum level over the bottom's, with the dopants in the top layer, in eV", "methods_and_checks": ["Single points, in VASP unless another code is named, on r²SCAN+rVV10 structures that the learned potential PET-MAD searched, at 0 K with static nuclei. One-shot HSE06 is HSE06's energy and levels on r²SCAN+rVV10's orbitals, without self-consistency. Each member is in the lowest form that was found to keep its phase and its dopants' depth, and their sites in those needn't be alike. It hasn't been checked against measurements. A search with twice the effort, from another seed, found a lower form, by over 0.05 eV a cell, in 3 of 35 of the dopants' depths that keep their phase. The largest gain was 1.05 eV a cell, or 70% of their mean solution energy. A doped film often has several nearly tied forms, and which is lowest can change the vacuum's step by 1 eV, or as much as its whole size."], "members": [{"member": "HfO2", "r²SCAN+rVV10": -1.91, "r²SCAN": -1.92, "PBEsol": -1.85, "LDA": -1.87}, {"member": "ZrO2", "r²SCAN+rVV10": -1.75, "r²SCAN": -1.76, "PBEsol": -1.7, "LDA": -1.71}, {"member": "Hf0.5Zr0.5O2", "r²SCAN+rVV10": -1.83, "r²SCAN": -1.83, "PBEsol": -1.77, "LDA": -1.79}], "agreement": {"margin": 0.05, "all methods": {"on_each_member's_sign": {"agree": 3, "disagree": 0}, "on_each_pair's_order": {"agree": 3, "disagree": 0}}, "r²SCAN against r²SCAN+rVV10": {"on_each_member's_sign": {"agree": 3, "disagree": 0}, "on_each_pair's_order": {"agree": 3, "disagree": 0}, "mean_difference": -0.00667, "mean_absolute_difference_as_percent_of_the_mean_size": 0.4, "mean_absolute_difference_in_changes_between_members_as_percent_of_their_mean_size": 6.3}, "PBEsol against r²SCAN+rVV10": {"on_each_member's_sign": {"agree": 3, "disagree": 0}, "on_each_pair's_order": {"agree": 3, "disagree": 0}, "mean_difference": 0.0567, "mean_absolute_difference_as_percent_of_the_mean_size": 3.1, "mean_absolute_difference_in_changes_between_members_as_percent_of_their_mean_size": 6.3}, "LDA against r²SCAN+rVV10": {"on_each_member's_sign": {"agree": 3, "disagree": 0}, "on_each_pair's_order": {"agree": 3, "disagree": 0}, "mean_difference": 0.04, "mean_absolute_difference_as_percent_of_the_mean_size": 2.2, "mean_absolute_difference_in_changes_between_members_as_percent_of_their_mean_size": 0.0}}}]}